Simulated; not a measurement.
{"formula": "CdS", "space_group": "P6_3mc", "property": "the electronic permittivity and Born charges in a chosen functional, on the same structure", "method": {"name": "the electrons' response, starting from the crystal as relaxed in r²SCAN+rVV10", "program": "our DFT code", "settings": {"functional": "pbesol"}, "run_in": "PBEsol", "as_run": ["Our DFT code calculated the response to a field by perturbation theory in PBEsol, on the structure from r²SCAN+rVV10."], "by_quantity": ["birefringence: PBEsol, on the structure from r²SCAN+rVV10, of the electrons alone, at long wavelengths; in size", "electronic permittivity: PBEsol, on the structure from r²SCAN+rVV10", "refractive index: PBEsol, on the structure from r²SCAN+rVV10, of the electrons alone, at long wavelengths"], "in_general": "Perturbation theory in the chosen functional, with no U, gives the electrons' response to a uniform field, with local fields and exchange and correlation. The structure and magnetic order stay the ground state's, so a difference between functionals is the electrons' alone. Against about 20 crystals' measurements, the mean permittivity in PBEsol was typically 10% high, in r²SCAN 4% high and in HSE06 2% off, more at narrow gaps. Our DFT code, or in a repeat VASP, gives the permittivity and the Born charges, and our own scripts impose the crystal's symmetry and the charges' sum rule, and take square roots for the indices."}, "notes": ["Our DFT code calculated the response to a field by perturbation theory in PBEsol, on the structure from r²SCAN+rVV10."], "structure": {"cell": {"a": 4.146, "c": 6.731}, "sites": [["Cd", "2b", "1/3", "2/3", 0], ["S", "2b", "1/3", "2/3", 0.3773]], "relaxed_in": "r²SCAN+rVV10", "starting_structure": "a measured one from the Crystallography Open Database"}, "values": {"electronic_permittivity_in_PBEsol": 6.29, "refractive_index_in_PBEsol": 2.507, "birefringence_in_PBEsol": 0.017}, "notes_on_the_results": {"notes": ["Electronic permittivity ε∞, with the ions held: 6.26 in the plane of a and b and 6.34 along c, with a mean of 6.29. Well below the gap and above the vibrations, the mean gives a refractive index of 2.507, and the birefringence is 0.017, with the higher index for a field along c.", "Born charges in e, as means over directions: Cd +2.15, S −2.15."]}, "run_times": {"this_calculation": ["Our DFT code, PBEsol single point (4 atoms, 196 k-points): 2 s on 4 vCPUs (Intel Xeon).", "Our DFT code, PBEsol DFPT permittivity and Born charges with their ground state (4 atoms, 196 k-points, 600-point non-uniform k-mesh for the field's response in a reduced basis): 54 s on 4 vCPUs (Intel Xeon).", "Together these used 3.7 vCPU-minutes."]}}